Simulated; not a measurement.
{"step": "CH3C(CH)O* → CH3C(C)O* + H*", "face": "Rh(111)", "about": "Part of a network of reactions for the thermal atomic layer deposition of Rh on itself. The slab was cut from the crystal at rev-vdW-DF2's lattice (a = 3.811 Å), and is 6.6 Å thick, with its lowest 50% of atoms held. In rev-vdW-DF2's tests of this slab with Cl, CO and an adatom, a finer k-mesh than the energies' moved an energy of adsorption by up to 0.01 eV (0.6%), a wider cell (where the site was the same) by 0.04 eV (2.1%), and more held layers by 0.06 eV (3.0%), where the percentages are of those energies' mean size. The clean slab has no moment in rev-vdW-DF2, but r²SCAN+rVV10 has a magnetic state that is 3 meV an atom lower, which isn't used.", "method": "Plane-wave PAW DFT in our DFT code. rev-vdW-DF2 made the structures and vibrations, from starts that learned potentials proposed, and r²SCAN+rVV10, optB88-vdW and RPBE are single points on those structures. optB88-vdW is close kin to rev-vdW-DF2, so their agreement shows little, and RPBE has no dispersion, so it binds large fragments too weakly. A star marks what is adsorbed. Each fragment is alone in its cell on a clean face, where a film that grows is crowded and rough. Energies are electronic, with no zero-point energy unless they say so. The slab is Rh64, with its lowest 32 atoms held, in a cell of 1.01 nm² by 25 Å, with a dipole correction. Its k-mesh is 2×2 shifted for structures and 3×3 shifted for energies, which are extrapolated from a Gaussian smearing of 0.2 eV. Each energy had a search for lower electronic states. rev-vdW-DF2's also tested for a magnet, and the other methods have spin only where it found one. Wavenumbers are with the slab held still, so by the reduced mass the stretch of a bond to one of its atoms is too low, by up to about half where that atom is much the lighter. Reactants and products are each at their lowest found, and apart, from runs that aren't among those timed here. Atoms count as bonded within 1.22 times the sum of their covalent radii plus 0.1 Å, and hollows of different stacking aren't told apart.", "search": "The learned potential PET-MAD began 18 scans and 40 guesses with the bonds half made, and refined the lowest, which it also tried at 24 other places. Another learned potential climbed from 32 copies of the lowest tops. DFT tried 4 of the lowest paths, and a lower one may exist. Moves between sites and conformers are taken to be faster than the step. One calculator jumped between all these structures, which is the likely cause of any warning on its trajectory's energy.", "known_errors": ["Against 15 barriers of small molecules on Ru, Rh, Ir and NiAl, derived from measurements (three are those of functionals that match molecular beams, one of them RPBE), the mean absolute error was 0.41 eV (46% of the mean size) in rev-vdW-DF2, 0.50 (55%) in r²SCAN+rVV10, 0.35 (39%) in optB88-vdW and 0.16 (18%) in RPBE. On average rev-vdW-DF2 put the 7 from the gas 0.56 eV (77%) too low, the 5 splittings on the surface 0.29 eV (31%) too low and the 3 recombinations 0.28 eV (22%) too high. In rev-vdW-DF2, 29 differences between them of over 0.2 eV (0.87 on average) were 58% off, and 86% had the right sign. So rev-vdW-DF2 missed our pass mark (0.2 eV and 25%, with differences under 50% off and 85% right in sign). RPBE met it. Trends between faces are barely tested. No measured case had a halogen, a precursor or a large ligand, or was on Mo or a silicide.", "A random 162 steps were searched again on PET-MAD alone, about three times as hard and from another seed. In rev-vdW-DF2 its top was over 0.1 eV lower (about 14% of a typical barrier) in 24, and that much higher in 11. Only 10 of the lower ones were converged saddles that lead to the products, and those were at most 0.5 eV lower.", "As a test of the program alone, VASP made r²SCAN+rVV10 single points on the same structures for 1099 steps of smaller fragments without spin. Its barriers differed from our DFT code's by a mean 0.004 eV (0.6% of their mean size), and by at most 0.03."], "outcome": "The top is a saddle that was converged on DFT's forces, with a negative curvature along its mode. DFT relaxations from its two sides gave the structures before and after it. Those could stop at 0.05 eV/Å, so either may be a shelf and no true minimum.", "top_above_the_reactants_eV": {"rev-vdW-DF2": 0.57, "r²SCAN+rVV10": 0.53, "optB88-vdW": 0.67, "RPBE": 0.73, "range": "0.20 eV, 32% of their mean size (0.14 eV without RPBE)"}, "reaction_energy_eV": {"rev-vdW-DF2": 0.0, "r²SCAN+rVV10": -0.08, "optB88-vdW": 0.1, "RPBE": 0.16, "range": "0.24 eV, of values near zero (0.18 eV without RPBE)", "signs": "differ"}, "rates": {"about": "By transition-state theory, at kT/h over the highest in free energy of the top and the two sides, with no tunnelling, diffusion or count of equivalent paths. Where two fragments meet, a constant is per site, and is to be multiplied by both coverages. The adsorbate's atoms vibrate harmonically on a rigid slab, with imaginary modes and those under 50 cm⁻¹ raised to that, which understates the entropy of what is loosely bound.", "°C": [200, 300, 400], "forward": {"rev-vdW-DF2_zero_point_change_to_the_top_eV": -0.16, "rev-vdW-DF2_prefactor_over_the_top_at_300_°C_per_s": "4.7e+12", "log10_rate_constant_per_s": {"rev-vdW-DF2": [8.3, 9.1, 9.7], "r²SCAN+rVV10": [8.6, 9.4, 10.0], "optB88-vdW": [7.2, 8.2, 9.0], "RPBE": [6.5, 7.6, 8.5], "range": [2.1, 1.8, 1.5], "range_without_RPBE": [1.4, 1.2, 1.0]}}, "backward": {"rev-vdW-DF2_zero_point_change_to_the_top_eV": -0.02, "rev-vdW-DF2_prefactor_over_the_top_at_300_°C_per_s": "1.4e+13", "log10_rate_constant_per_s": {"rev-vdW-DF2": [7.2, 8.3, 9.0], "r²SCAN+rVV10": [6.7, 7.9, 8.7], "optB88-vdW": [7.2, 8.3, 9.1], "RPBE": [7.2, 8.3, 9.1], "range": [0.5, 0.4, 0.4], "range_without_RPBE": [0.5, 0.4, 0.4]}}}, "in_rev-vdW-DF2": {"apart": {"CH3C(CH)O*": "C to 2 Rh; O to 1 Rh", "CH3C(C)O*": "C to 3 Rh; C to 1 Rh; O to 1 Rh", "H*": "H to 3 Rh"}, "along_the_path": {"before": {"eV_against_the_top_on_the_structures_mesh": -0.5, "parting_C1–H2_Å": 1.1, "bonded": "C to 2 Rh; O to 1 Rh"}, "top": {"eV_against_the_top_on_the_structures_mesh": 0.0, "parting_C1–H2_Å": 1.59, "bonded": "C to 3 Rh; H to 1 Rh; C to 1 Rh; O to 1 Rh"}, "after": {"eV_against_the_top_on_the_structures_mesh": -0.61, "parting_C1–H2_Å": 3.34, "bonded": "C to 3 Rh; H to 3 Rh; C to 1 Rh; O to 1 Rh"}}, "at_the_top": {"bonds_to_the_slab_Å": {"C1–Rh(s)": [1.96, 2.03, 2.03], "H2–Rh(s)": [1.63], "C3–Rh(s)": [2.36], "O8–Rh(s)": [2.11]}, "own_bonds_Å": {"C1–C3": 1.46, "C3–C4": 1.5, "C4–H5": 1.1, "C4–H6": 1.1, "C4–H7": 1.1, "C3–O8": 1.31}, "bader_charge_e": -0.51, "bader_charges_e": {"C1": -0.34, "H2": 0.01, "C3": 0.7, "C4": 0.03, "H5": 0.04, "H6": 0.03, "H7": 0.04, "O8": -1.01}, "work_function_eV": {"clean": 5.43, "with_it": 4.98}, "d_band_centre_of_the_bonded_atoms_when_clean_eV": -1.77, "largest_move_of_a_slab_atom_Å": 0.2, "wavenumbers_cm-1": "807i 66 133 152 187 259 297 387 415 504 553 630 872 972 982 1211 1280 1342 1411 1421 1836 2942 3007 3043", "structure_Å": "C1 0.00 0.00 1.26; H2 -1.33 -0.68 1.81; C3 0.48 1.02 2.19; C4 -0.31 1.50 3.36; H5 -0.20 2.59 3.46; H6 -1.37 1.25 3.26; H7 0.09 1.04 4.28; O8 1.73 1.39 2.11; Rh(s) 1.22 -0.88 0.01; Rh(s) -0.22 1.59 0.01; Rh(s) -1.53 -0.80 0.19; Rh(s) 2.49 1.52 0.15"}}, "run_times": ["a search for a fragment's poses with the learned potential PET-MAD (72 atoms): 269 s on 16 vCPUs (AMD EPYC).", "a search for a step's saddles with the learned potential PET-MAD (72 atoms): 697 s on 16 vCPUs (AMD EPYC).", "rev-vdW-DF2 search for a saddle and its ends in our DFT code, with the learned potential PET-MAD choosing the steps, 2 runs (72 atoms): 294 to 674 s each on 16 vCPUs (AMD EPYC).", "rev-vdW-DF2 relaxation of a slab in our DFT code (64 atoms): 27 s on 16 vCPUs (AMD EPYC).", "rev-vdW-DF2 single point on a slab in our DFT code, with a search for lower electronic states, 3 runs (64 to 72 atoms): 18 to 294 s each on 16 vCPUs (AMD EPYC).", "r²SCAN+rVV10 single point on a slab in our DFT code, with a search for lower electronic states, 2 runs (64 to 72 atoms): 101 to 182 s each on 16 vCPUs (AMD EPYC).", "optB88-vdW single point on a slab in our DFT code, with a search for lower electronic states, 2 runs (64 to 72 atoms): 40 to 52 s each on 16 vCPUs (AMD EPYC).", "RPBE single point on a slab in our DFT code, with a search for lower electronic states, 2 runs (64 to 72 atoms): 29 to 43 s each on 16 vCPUs (AMD EPYC).", "searches for saddles and their ends with a learned potential, and not DFT (72 atoms): 18 s on one shared H100.", "rev-vdW-DF2 force constants of an adsorbate by finite differences in our DFT code, 2 runs (72 atoms): 338 to 366 s each on 16 vCPUs (AMD EPYC)."]}